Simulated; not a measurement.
{"formula": "TiNbAuGa", "space_group": "Pmmm", "property": "electric field gradients and quadrupole couplings", "method": {"name": "r²SCAN", "program": "dft", "known_error": "These runs use the DFT code's usual PAW data, as the ground state did."}, "notes": ["The gradients are for atoms at rest. Vzz is the tensor's principal value of largest size. A coupling is the size of eQVzz/h, for the isotope's tabulated quadrupole moment Q (Stone, IAEA, INDC(NDS)-0833, 2021).", "Spin–orbit coupling is left out, which can move the gradients at and beside Au. In our tests it moved some heavy elements' by next to nothing, and Bi's in Bi₂Se₃ by over half.", "The gradients are those of the magnetic state, whose order, uneven filling of the orbitals or slight distortion can give a site a gradient or an asymmetry that the structure's symmetry forbids. Where it makes a site's atoms differ, the largest is given. An NQR line leaves out the hyperfine field of that order, which would split it."], "caution": "Some of these results are doubtful; see the notes after them.", "structure": {"cell": {"a": 3.848, "b": 4.079, "c": 4.2}, "sites": [["Ti", "1a", 0, 0, 0], ["Nb", "1d", 0.5, 0, 0.5], ["Au", "1f", 0.5, 0.5, 0], ["Ga", "1g", 0, 0.5, 0.5]], "relaxed_in": "r²SCAN", "starting_structure": "a calculated one from the Alexandria database"}, "values": {"sites": {"Ti": {"Vzz_1e21_V_per_m2": 4.01, "asymmetry": 0.54, "isotope": "49Ti", "quadrupole_coupling_size_MHz": 24.0, "highest_NQR_line_MHz": 4.98}, "Nb": {"Vzz_1e21_V_per_m2": 4.83, "asymmetry": 0.51, "isotope": "93Nb", "quadrupole_coupling_size_MHz": 37.3, "highest_NQR_line_MHz": 6.09}, "Au": {"Vzz_1e21_V_per_m2": -24.4, "asymmetry": 0.81, "Vzz_axis": "along b", "isotope": "197Au", "quadrupole_coupling_size_MHz": 323, "highest_NQR_line_MHz": 178}, "Ga": {"Vzz_1e21_V_per_m2": -7.47, "asymmetry": 0.45, "isotope": "69Ga", "quadrupole_coupling_size_MHz": 30.9, "highest_NQR_line_MHz": 15.9}}}, "ground_state": {"method": "r²SCAN", "program": "dft", "energy_above_hull_meV_per_atom": 84, "magnetic_order": "antiferromagnetic"}, "notes_on_the_results": {"notes": ["By Löwdin's projections in the DFT code, Au's d orbitals hold 9.48 electrons, and dxy + dx²−y² − (dxz + dyz)/2 − dz² is +0.03, with z along the axis of Vzz. These counts move charge from anions to cations, so they compare only between sites with like neighbours, and to about 0.03 electron. A positive imbalance makes Vzz more positive, but uneven p orbitals, which aren't counted, often outweigh it.", "The gradient at Au is less sure than the known error says. Those of linear gold(I) were 11 to 38% too small, and those of square-planar gold(III) up to 1.9 mm/s off, most of all where the measured one is near zero.", "At Ti, Nb and Ga, a coarser mesh of k-points may change the gradient by up to a quarter, or by 0.04 × 10²¹ V/m² where it is small.", "Where the asymmetry is near 1, Vzz's sign and axis say little.", "The remaining notes are on the crystal's structure and ground state.", "Only some starts reach its moments, and DFT often gives such a metal moments that the real one lacks, so this one's may not be real."]}, "run_times": {"this_property": ["r²SCAN single point with electric field gradients (8 atoms, 3,060 k-points, spin-polarised): 2.9 min on 16 vCPUs (Intel Xeon).", "r²SCAN single point with electric field gradients on a coarser k-mesh as a check (8 atoms, 1,452 k-points, spin-polarised): 74 s on 16 vCPUs (Intel Xeon).", "r²SCAN single point (8 atoms, 1,584 k-points, spin-polarised): 32 s on 16 vCPUs (AMD EPYC).", "Together these used 75 vCPU-minutes."]}}